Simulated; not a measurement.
{"step": "Ni(tmeda)(C2H5)Cl* → Ni(tmeda)(C2H4)Cl* + H*", "abbreviations": {"tmeda": "tetramethylethylenediamine, C6H16N2"}, "face": "Ni₂Al₃(10-11)", "about": "Part of a network of reactions for the thermal atomic layer deposition of Ni2Al3 on itself. The slab was cut from the crystal at rev-vdW-DF2's lattice (a = 4.023, c = 4.895 Å), and is 8.5 Å thick, with its lowest 56% of atoms held and Al outermost. In rev-vdW-DF2 it had the lowest surface energy of 27 endings of 9 low-index faces that aren't polar, each in its smallest cell, at chemical potentials midway between those of the film's equilibria with its two neighbouring solids. In rev-vdW-DF2's tests of this slab with Cl, CO and an adatom, a finer k-mesh than the energies' moved an energy of adsorption by up to 0.01 eV (0.9%), a wider cell (where the site was the same) by 0.01 eV (0.9%), and more held layers by 0.04 eV (2.9%), where the percentages are of those energies' mean size.", "method": "Plane-wave PAW DFT in our DFT code. rev-vdW-DF2 made the structures and vibrations, from starts that learned potentials proposed, and r²SCAN+rVV10, optB88-vdW and RPBE are single points on those structures. optB88-vdW is close kin to rev-vdW-DF2, so their agreement shows little, and RPBE has no dispersion, so it binds large fragments too weakly. A star marks what is adsorbed. Each fragment is alone in its cell on a clean face, where a film that grows is crowded and rough. Energies are electronic, with no zero-point energy unless they say so. The slab is Al96Ni48, with its lowest 80 atoms held, in a cell of 1.93 nm² by 30 Å, with a dipole correction. Its k-mesh is 2×2 shifted for structures and 3×3 for energies, which are extrapolated from a Gaussian smearing of 0.2 eV. Each energy had a search for lower electronic states. rev-vdW-DF2's also tested for a magnet, and the other methods have spin only where it found one. Wavenumbers are with the slab held still, so by the reduced mass the stretch of a bond to one of its atoms is too low, by up to about half where that atom is much the lighter. Reactants and products are each at their lowest found, and apart, from runs that aren't among those timed here. Atoms count as bonded within 1.22 times the sum of their covalent radii plus 0.1 Å, and hollows of different stacking aren't told apart.", "search": "The learned potential PET-MAD began 18 scans and 40 guesses with the bonds half made, and refined the lowest, which it also tried at 24 other places. Another learned potential climbed from 32 copies of the lowest tops. A second search began from a low pose of Ni(tmeda)(C2H5)Cl* that DFT had relaxed, and DFT also tried pulling that apart. DFT tried 3 of the lowest paths, and a lower one may exist. Moves between sites and conformers are taken to be faster than the step. One calculator jumped between all these structures, which is the likely cause of any warning on its trajectory's energy.", "known_errors": ["Against 15 barriers of small molecules on Ru, Rh, Ir and NiAl, derived from measurements (three are those of functionals that match molecular beams, one of them RPBE), the mean absolute error was 0.41 eV (46% of the mean size) in rev-vdW-DF2, 0.50 (55%) in r²SCAN+rVV10, 0.35 (39%) in optB88-vdW and 0.16 (18%) in RPBE. On average rev-vdW-DF2 put the 7 from the gas 0.56 eV (77%) too low, the 5 splittings on the surface 0.29 eV (31%) too low and the 3 recombinations 0.28 eV (22%) too high. In rev-vdW-DF2, 29 differences between them of over 0.2 eV (0.87 on average) were 58% off, and 86% had the right sign. So rev-vdW-DF2 missed our pass mark (0.2 eV and 25%, with differences under 50% off and 85% right in sign). RPBE met it. Trends between faces are barely tested. No measured case had a halogen, a precursor or a large ligand, or was on Mo or a silicide.", "In all 26 whole reactions that were checked against tabulated enthalpies (of metal halides, carbonyls and RuO₄), all four methods put the way from the gaseous precursor to the film too far uphill, by a mean 1.6 to 1.9 eV a molecule (47% to 57% of the mean size). Their spread doesn't show this error, and how it's shared among the steps is unknown.", "A random 162 steps were searched again on PET-MAD alone, about three times as hard and from another seed. In rev-vdW-DF2 its top was over 0.1 eV lower (about 14% of a typical barrier) in 24, and that much higher in 11. Only 10 of the lower ones were converged saddles that lead to the products, and those were at most 0.5 eV lower.", "As a test of the program alone, VASP made r²SCAN+rVV10 single points on the same structures for 1099 steps of smaller fragments without spin. Its barriers differed from our DFT code's by a mean 0.004 eV (0.6% of their mean size), and by at most 0.03."], "outcome": "The top is a saddle that was converged on DFT's forces, with a negative curvature along its mode. DFT relaxations from its two sides gave the structures before and after it. Those could stop at 0.05 eV/Å, so either may be a shelf and no true minimum.", "top_above_the_reactants_eV": {"r²SCAN+rVV10": 1.5, "optB88-vdW": 1.55, "RPBE": 1.58}, "reaction_energy_eV": {"rev-vdW-DF2": 0.2, "r²SCAN+rVV10": 0.27, "optB88-vdW": 0.17, "RPBE": 0.29, "range": "0.12 eV, 52% of their mean size (0.10 eV without RPBE)", "signs": "agree"}, "rates": {"about": "By transition-state theory, at kT/h over the highest in free energy of the top and the two sides, with no tunnelling, diffusion or count of equivalent paths. Where two fragments meet, a constant is per site, and is to be multiplied by both coverages. The adsorbate's atoms vibrate harmonically on a rigid slab, with imaginary modes and those under 50 cm⁻¹ raised to that, which understates the entropy of what is loosely bound.", "°C": [200, 300, 400], "forward": {"rev-vdW-DF2_zero_point_change_to_the_top_eV": -0.18, "rev-vdW-DF2_prefactor_over_the_top_at_300_°C_per_s": "3.6e+12", "log10_rate_constant_per_s": {"rev-vdW-DF2": [-1.2, 1.3, 3.0], "r²SCAN+rVV10": [-1.6, 1.0, 2.7], "optB88-vdW": [-2.1, 0.5, 2.3], "RPBE": [-2.5, 0.2, 2.1], "range": [1.3, 1.1, 0.9], "range_without_RPBE": [0.9, 0.8, 0.7]}}, "backward": {"rev-vdW-DF2_zero_point_change_to_the_top_eV": -0.01, "rev-vdW-DF2_prefactor_over_the_top_at_300_°C_per_s": "6.1e+12", "log10_rate_constant_per_s": {"rev-vdW-DF2": [-0.6, 1.8, 3.4], "r²SCAN+rVV10": [-0.2, 2.1, 3.7], "optB88-vdW": [-1.8, 0.8, 2.6], "RPBE": [-0.9, 1.5, 3.2], "range": [1.6, 1.3, 1.1], "range_without_RPBE": [1.6, 1.3, 1.1]}}}, "in_rev-vdW-DF2": {"apart": {"Ni(tmeda)(C2H5)Cl*": "Ni to 4 Al; C to 1 Al; Cl to 1 Al", "Ni(tmeda)(C2H4)Cl*": "Ni to 4 Al; C to 1 Al (×2); Cl to 1 Al", "H*": "H to 1 Al"}, "along_the_path": {"before": {"parting_C5–H6_Å": 1.11, "bonded": "Ni to 4 Al; C to 1 Al; Cl to 1 Al"}, "top": {"eV_against_the_top_on_the_structures_mesh": 0.0, "parting_C5–H6_Å": 1.55, "bonded": "Ni to 4 Al; C to 1 Al (×2); H to 1 Al; Cl to 1 Al"}, "after": {"eV_against_the_top_on_the_structures_mesh": -0.91, "parting_C5–H6_Å": 2.43, "bonded": "Ni to 4 Al; C to 1 Al (×2); H to 1 Al and 1 Ni; Cl to 1 Al"}}, "at_the_top": {"bonds_to_the_slab_Å": {"Ni1–Al(s)": [2.36, 2.41, 2.42, 2.54], "C2–Al(s)": [2.11], "C5–Al(s)": [2.23], "H6–Al(s)": [1.74], "Cl33–Al(s)": [2.29]}, "own_bonds_Å": {"C2–C5": 1.52, "N13–C14": 1.45, "N13–C18": 1.45, "C18–C21": 1.53, "Ni1–N24": 2.3, "C21–N24": 1.51, "N24–C25": 1.48, "N24–C29": 1.48, "Ni1–Cl33": 2.47}, "bader_charge_e": -3.05, "bader_charges_e": {"Ni1": -1.12, "C2": -0.57, "C5": -0.42, "C9": 0.33, "N13": -0.96, "C14": 0.34, "C18": 0.36, "C21": 0.28, "N24": -0.92, "C25": 0.3, "C29": 0.3, "Cl33": -0.78}, "work_function_eV": {"clean": 3.88, "with_it": 3.35}, "largest_move_of_a_slab_atom_Å": 0.31, "wavenumbers_cm-1": "1278i 42 47 54 56 73 83 99 109 125 132 144 148 169 187 204 207 236 245 250 253 267 319 331 341 351 362 411 422 428 435 461 538 568 619 744 782 816 902 905 926 951 986 1001 1012 1030 1035 1054 1070 1081 1087 1124 1140 1157 1162 1193 1215 1256 1282 1292 1327 1359 1367 1370 1379 1394 1404 1417 1421 1427 1430 1432 1437 1443 1448 1451 1457 1462 1470 2782 2812 2824 2861 2874 2880 2887 2895 2938 2950 2964 2965 2968 2977 2982 3004 3010 3020 3030 3034", "structure_Å": "Ni1 0.00 0.00 1.61; C2 1.58 1.81 2.11; H3 1.26 2.83 2.38; H4 1.21 1.18 2.95; C5 3.09 1.70 2.01; H6 3.18 0.96 0.64; H7 3.51 0.78 2.46; H8 3.64 2.54 2.47; C9 0.29 2.41 5.23; H10 0.75 3.30 4.78; H11 -0.05 2.67 6.26; H12 -0.59 2.15 4.63; N13 1.25 1.32 5.24; C14 2.46 1.70 5.95; H15 2.90 2.59 5.49; H16 3.20 0.88 5.90; H17 2.27 1.92 7.03; C18 0.68 0.08 5.75; H19 1.51 -0.59 6.03; H20 0.11 0.26 6.70; C21 -0.27 -0.65 4.81; H22 -1.13 -0.02 4.55; H23 -0.67 -1.49 5.41; N24 0.28 -1.22 3.54; C25 1.71 -1.58 3.67; H26 1.87 -2.29 4.51; H27 2.31 -0.68 3.83; H28 2.04 -2.07 2.74; C29 -0.48 -2.46 3.28; H30 -0.12 -2.93 2.35; H31 -1.54 -2.22 3.15; H32 -0.36 -3.18 4.11; Cl33 -1.96 1.25 2.45; Al(s) -1.11 -1.45 0.02; Al(s) 0.92 1.66 0.12; Al(s) -1.73 1.19 0.17; Al(s) 1.49 -0.98 0.05; Al(s) 3.69 2.50 0.02"}}, "notes": ["Whatever has over nine atoms other than H is in a wider cell than the rest. Each energy is taken against its own cell's clean slab.", "Past the top further bonds part, to give Ni(tmeda)Cl* + C2H4* + H*, so the path doesn't end at the equation's products, and any backward rate follows only from detailed balance."], "doubts": ["Some of these results are doubtful; see the notes after them."], "notes_on_the_results": {"doubts": ["Ni(tmeda)(C2H5)Cl* has a pose 0.84 eV lower in rev-vdW-DF2 that counts as broken, though its Ni–C distance is only 2.53 Å, so its energy depends on where a bond is taken to end."]}, "run_times": ["a search for a fragment's poses with the learned potential PET-MAD (177 atoms): 2,753 s on 16 vCPUs (Intel Xeon).", "a search for a step's saddles with the learned potential PET-MAD, 2 runs (177 atoms): 2,260 to 3,279 s each on 16 vCPUs (Intel Xeon).", "rev-vdW-DF2 search for a saddle and its ends in our DFT code, with the learned potential PET-MAD choosing the steps, 4 runs (177 atoms): 2,743 to 5,918 s each on 16 vCPUs (AMD EPYC, Intel Xeon).", "rev-vdW-DF2 relaxation of a slab in our DFT code (144 atoms): 128 s on 16 vCPUs (Intel Xeon).", "a run of our DFT code that needed more memory, 2 runs (144 to 177 atoms): 274 to 572 s each on 16 vCPUs (Intel Xeon).", "rev-vdW-DF2 single point on a slab in our DFT code, with a search for lower electronic states, 2 runs (144 to 177 atoms): 350 to 515 s each on 32 vCPUs (AMD EPYC).", "r²SCAN+rVV10 single point on a slab in our DFT code, with a search for lower electronic states, 2 runs (144 to 177 atoms): 364 to 474 s each on 16 vCPUs (Intel Xeon).", "optB88-vdW single point on a slab in our DFT code, with a search for lower electronic states, 2 runs (144 to 177 atoms): 222 to 301 s each on 16 vCPUs (AMD EPYC, Intel Xeon).", "RPBE single point on a slab in our DFT code, with a search for lower electronic states, 2 runs (144 to 177 atoms): 185 to 268 s each on 16 vCPUs (Intel Xeon).", "rev-vdW-DF2 single point on a slab in our DFT code, with a search for lower electronic states (144 atoms): 91 s on 16 vCPUs (Intel Xeon).", "searches for saddles and their ends with a learned potential, and not DFT (177 atoms): 33 s on one shared H100.", "rev-vdW-DF2 force constants of an adsorbate by finite differences in our DFT code, 6 runs (177 atoms): 1,231 to 2,040 s each on 16 vCPUs (AMD EPYC, Intel Xeon)."]}